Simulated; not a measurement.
{"material": "amorphous SnO₂", "defect": "interstitial Mg", "method": "These results are calculated by density functional theory, in the hybrid HSE06 unless a key names another functional. The film is modelled by 6 periodic cells, with no surface, which were chosen from 8 for a low energy and a wide gap. First the learned potential PET-MAD-S 1.6 quenched them from the melt at about 60 K/ps, with springs to keep hot anions from pairing. r²SCAN then aged each by keeping whichever of over 100 local disturbances lowered it, and r²SCAN+rVV10 relaxed it to zero stress. Plain r²SCAN then relaxed its atoms once more. Each site is a random hollow of a cell. The film only relaxes about the defect, and isn't melted or annealed with it, so an impurity that was there during growth may be bonded otherwise. The search can move the defect by a bond or more, and to another place at each charge. Our plane-wave PAW DFT code relaxed each charge at fixed volume and spin, first in r²SCAN (500 eV) from distorted starts and from the neighbouring charges' structures, and then in HSE06 (450 eV) from the best of those, at the k-point (¼, ¼, ¼), with Γ too for the band edges. Spin–orbit coupling and zero-point motion are left out. Charged cells have Kumagai and Oba's correction, and vertical levels that of Gake et al., both in our own code, with the film's dielectric constants from perturbation theory in r²SCAN, at Γ in one to three of its cells.", "known_error": "In our tests, mostly on vacancies, H and main-group guests in oxides and nitrides, a site's thermodynamic level in HSE06 moved by 0.05 eV in VASP at the same structures (root mean square), by 0.2 in a cell four times as large, and by 0.2 with 60% more starts, which moved a mean of six sites by 0.1. Most hardly moved, and a few by 1 eV or more. Those starts moved HSE06's vertical levels by 0.4 eV, and formation energies in both HSE06 and r²SCAN by 0.2, apart from two sites in Si₃N₄. Where we compared them, HSE06's gaps of such cells lay from about 1.5 eV under measured ones (SiO₂ and AlN) to about 1 over (Nb₂O₅), so whether a level near an edge is in a real film's gap isn't settled.", "check_against_measurements": "In HSE06, eleven vertical levels in amorphous oxides were 0.9 eV from measured absorption, photoemission and detrapping energies (root mean square), which misses our bar of 0.6, though an absorption also has the attraction that these leave out. The error in a change was 1.2 eV, against 2.1 for predicting none. HSE06's thermodynamic levels in two silicate glasses failed against redox potentials in melts: under 80% of pairs were in order, and changes were worse than predicting none. A melt compensates each charge and these cells don't, and the errors follow the defect's charge, by about 1 eV for each unit.", "definitions": "A level is the Fermi level at which two relaxed charges are equal in energy, whatever barrier lies between them. A vertical level keeps the atoms of its first charge, and has no attraction between electron and hole. Each method's edges are its own highest filled and lowest empty levels of the same cell with nothing added. They can be tail states, and they and the film's own traps can lie on the miscoordinated atoms that a fast quench leaves. U is the level at which a charge gains an electron less that at which it loses one. It is given only at sites where every carrier is on or beside the defect, and the spin on the Mg changes in both steps with no bond between anions made or broken, so its mean needn't be the difference of the mean levels. A carrier counts as spread if under about half of it lies in a sphere of 15 atoms' volume. So small a cell can't hold a shallow, hydrogen-like state. A state with no unpaired electron is spin-restricted. Each method has its own state of each charge, which is the lowest that it found, except that one with a spread carrier has to be 0.7 eV lower to count, and one with a carrier trapped elsewhere 0.5 eV. Charges that weren't tried can be lower, as the film itself can trap further carriers. A bond is any contact within 0.45 Å of the covalent radii's sum that no third atom bridges at over 80°. Formation energies have the Fermi level at the method's own valence edge, and exchange atoms with hcp Mg. They leave out what the glass itself gained, where undoing the defect shows a gain. If the Mg held all the change, its formal valence would be the charge. An atom's spin or share is that in its Voronoi cell.", "charges_tried": ["+2", "+1", "0"], "site": "3 of 6", "place_angstrom": [5.73, 5.99, 7.74], "the_host_cells_atoms_by_number_of_bonds_in_r2scan": {"O": {"2": 6, "3": 63, "4": 1}, "Sn": {"5": 7, "6": 26, "7": 2}}, "structure_before_relaxing_made_from_the_r2scan_host": {"lattice_angstrom": [[11.055, -0.029, 0.294], [-0.033, 10.935, 0.009], [0.3, 0.011, 10.992]], "positions_angstrom": {"O1": [2.7, 7.37, 2.91], "O2": [2.78, 3.49, 9.49], "O3": [1.18, 5.95, 7.77], "O4": [7.9, 0.56, 2.01], "O5": [6.84, 5.52, 5.98], "O6": [4.8, 1.74, 8.73], "O7": [2.61, 1.46, 0.22], "O8": [8.23, 10.65, 9.56], "O9": [5.56, 3.01, 2.91], "O10": [2.59, 2.99, 2.46], "O11": [0.61, 1.98, 4.52], "O12": [7.83, 2.96, 0.97], "O13": [1.97, 9.09, 0.44], "O14": [7.21, 7.08, 8.13], "O15": [4.06, 9.74, 4.47], "O16": [9.7, 3.33, 2.94], "O17": [9.35, 5.8, 1.51], "O18": [0.13, 1.37, 2.03], "O19": [7.12, 10.46, 4.66], "O20": [9.08, 8.6, 1.82], "O21": [4.28, 8.81, 1.6], "O22": [10.06, 2.0, 10.49], "O23": [0.79, 4.03, 0.92], "O24": [5.97, 6.22, 0.98], "O25": [1.01, 0.75, 8.56], "O26": [7.3, 2.16, 9.53], "O27": [8.16, 2.06, 5.32], "O28": [6.03, 9.34, 8.86], "O29": [4.52, 7.63, 10.32], "O30": [3.42, 7.42, 5.32], "O31": [0.66, 7.01, 1.48], "O32": [7.35, 5.45, 2.99], "O33": [8.42, 9.14, 6.77], "O34": [9.36, 4.67, 5.61], "O35": [11.0, 7.51, 10.44], "O36": [6.04, 3.33, 7.26], "O37": [6.68, 8.38, 2.82], "O38": [2.47, 0.24, 2.85], "O39": [9.8, 6.7, 7.44], "O40": [1.32, 10.71, 5.54], "O41": [7.27, 4.78, 9.84], "O42": [4.96, 6.11, 3.9], "O43": [10.12, 9.22, 8.73], "O44": [9.99, 0.81, 7.36], "O45": [6.08, 8.06, 5.68], "O46": [10.35, 4.78, 9.79], "O47": [9.61, 10.64, 4.34], "O48": [6.77, 0.32, 7.13], "O49": [5.82, 0.34, 11.05], "O50": [1.97, 8.74, 7.93], "O51": [0.37, 9.19, 2.78], "O52": [0.8, 8.02, 5.4], "O53": [0.29, 5.29, 3.59], "O54": [10.34, 10.58, 0.36], "O55": [3.63, 10.47, 9.78], "O56": [4.91, 3.15, 0.35], "O57": [4.92, 1.18, 5.28], "O58": [8.94, 3.64, 7.96], "O59": [3.32, 3.18, 4.81], "O60": [4.87, 0.6, 2.34], "O61": [3.58, 5.29, 1.36], "O62": [2.79, 1.67, 7.18], "O63": [4.0, 9.92, 7.06], "O64": [9.13, 7.14, 4.39], "O65": [0.76, 3.43, 7.0], "O66": [2.23, 6.09, 10.35], "O67": [4.82, 5.15, 9.44], "O68": [7.8, 7.72, 10.59], "O69": [3.83, 4.72, 6.84], "O70": [4.14, 7.02, 7.84], "Sn71": [6.36, 0.38, 9.14], "Sn72": [0.6, 0.09, 3.59], "Sn73": [5.4, 4.9, 2.38], "Sn74": [7.77, 3.66, 6.32], "Sn75": [5.52, 10.23, 5.81], "Sn76": [8.55, 0.24, 6.04], "Sn77": [9.24, 5.21, 3.61], "Sn78": [0.81, 7.29, 3.57], "Sn79": [3.79, 1.7, 3.6], "Sn80": [10.53, 4.81, 7.51], "Sn81": [4.91, 6.32, 6.04], "Sn82": [0.67, 3.3, 2.94], "Sn83": [11.03, 5.66, 0.33], "Sn84": [9.44, 1.77, 1.52], "Sn85": [8.13, 9.8, 3.11], "Sn86": [8.03, 7.24, 6.11], "Sn87": [2.89, 7.26, 0.87], "Sn88": [6.24, 6.55, 9.92], "Sn89": [2.47, 9.07, 5.92], "Sn90": [3.48, 10.6, 0.98], "Sn91": [10.24, 0.2, 9.46], "Sn92": [7.72, 7.06, 1.58], "Sn93": [4.29, 2.73, 6.44], "Sn94": [2.8, 3.56, 0.54], "Sn95": [4.01, 8.82, 8.76], "Sn96": [5.76, 3.44, 9.37], "Sn97": [8.09, 8.77, 8.82], "Sn98": [11.02, 8.85, 1.03], "Sn99": [0.84, 1.53, 6.55], "Sn100": [8.79, 3.51, 10.0], "Sn101": [0.28, 7.73, 8.12], "Sn102": [2.98, 5.4, 8.56], "Sn103": [2.83, 1.33, 9.2], "Sn104": [4.58, 8.09, 3.49], "Sn105": [6.19, 1.75, 1.34], "Mg106": [5.73, 5.99, 7.74]}}, "gap_in_hse06_ev": 2.38, "gap_in_r2scan_ev": 1.26, "levels": [{"charges": "+2/+1", "above_valence_edge_in_hse06_ev": 2.92, "below_conduction_edge_in_hse06_ev": -0.54, "above_valence_edge_in_r2scan_ev": 1.66, "notes_on_hse06": ["Here it lies above the conduction edge, so charge +1 is at best metastable.", "Here a carrier lies mainly on the film's atoms beyond the defect's first neighbours at charge +1, in a trap that the film has anyway or that the defect made."]}, {"charges": "+1/0", "above_valence_edge_in_hse06_ev": 2.44, "below_conduction_edge_in_hse06_ev": -0.06, "above_valence_edge_in_r2scan_ev": 1.61, "notes_on_hse06": ["Here it lies above the conduction edge, so charge 0 is at best metastable.", "Here a carrier lies mainly on the film's atoms beyond the defect's first neighbours at charge +1 and 0, in a trap that the film has anyway or that the defect made."]}, {"charges": "+2/0", "above_valence_edge_in_hse06_ev": 2.68, "below_conduction_edge_in_hse06_ev": -0.3, "above_valence_edge_in_r2scan_ev": 1.64, "notes_on_hse06": ["Here it lies above the conduction edge, so charge 0 is at best metastable.", "Here a carrier lies mainly on the film's atoms beyond the defect's first neighbours at charge 0, in a trap that the film has anyway or that the defect made."]}], "gained_by_the_glass_itself_in_hse06_ev": 0.05, "states_in_hse06": [{"charge": "+2", "unpaired_electrons": 0, "lowest_of_the_charges_tried_at_fermi_levels": "throughout the gap", "formation_energy_in_r2scan_ev": -7.38, "correction_included_in_hse06_ev": 0.54, "bonds_of_the_added_Mg": "O at 1.97, O at 1.99, O at 2.02, O at 2.03, O at 2.17 Å", "unpaired_electrons_tried_in_either_method": [0], "starts": {"HSE06": 1, "r²SCAN": 9}, "largest_force_ev_per_angstrom": 0.022, "relaxed_positions_of_atoms_that_moved_over_0.15_angstrom": {"O1": [2.33, 6.38, 3.53], "O3": [1.2, 5.96, 7.95], "O4": [7.89, 0.46, 1.9], "O5": [6.98, 5.8, 6.0], "O13": [2.07, 9.13, 0.6], "O14": [6.92, 7.08, 8.24], "O15": [3.94, 9.67, 4.53], "O16": [9.65, 3.12, 2.81], "O19": [7.05, 10.75, 4.55], "O21": [4.0, 8.37, 2.16], "O27": [8.06, 2.39, 5.32], "O29": [4.57, 7.77, 10.53], "O30": [3.75, 7.3, 5.57], "O31": [0.82, 7.03, 1.56], "O33": [8.42, 8.84, 6.7], "O34": [9.32, 4.93, 5.61], "O36": [5.96, 3.57, 7.26], "O39": [9.86, 6.62, 7.61], "O42": [4.96, 5.9, 3.86], "O45": [6.1, 8.39, 5.46], "O52": [0.92, 7.85, 5.56], "O53": [0.16, 5.03, 3.5], "O55": [3.5, 10.55, 9.81], "O57": [4.75, 1.26, 5.26], "O59": [3.61, 3.46, 4.75], "O64": [9.52, 7.1, 4.21], "O65": [0.71, 3.44, 6.79], "O69": [3.54, 4.71, 6.85], "O70": [4.05, 7.11, 8.06], "Sn73": [5.55, 4.82, 2.3], "Sn74": [7.72, 3.95, 6.39], "Sn76": [8.47, 0.55, 5.89], "Sn77": [9.24, 4.97, 3.5], "Sn78": [0.53, 7.19, 3.69], "Sn80": [10.63, 4.75, 7.79], "Sn81": [3.29, 5.45, 4.94], "Sn82": [0.62, 3.15, 2.83], "Sn84": [9.48, 1.57, 1.39], "Sn86": [8.59, 7.0, 6.01], "Sn87": [2.94, 7.16, 1.02], "Sn90": [3.36, 10.7, 0.99], "Sn92": [7.86, 7.12, 1.53], "Sn104": [4.94, 7.99, 3.84], "Mg106": [5.53, 6.99, 6.76]}}, {"charge": "+1", "unpaired_electrons": 1, "carriers": "some trapped elsewhere in the film", "formation_energy_in_r2scan_ev": -5.73, "correction_included_in_hse06_ev": 0.29, "bonds_of_the_added_Mg": "O at 1.97, O at 2.06, O at 2.08, O at 2.11, O at 2.17 Å", "atoms_with_most_spin": [{"atom": "Sn81", "spin": 0.41, "from_the_added_atom_angstrom": 3.2, "bonds": "O at 2.05, O at 2.11, O at 2.14, O at 2.17, O at 2.29 Å"}, {"atom": "O1", "spin": 0.1, "from_the_added_atom_angstrom": 4.5, "bonds": "Sn at 2.04, Sn at 2.17, Sn at 2.18 Å"}], "unpaired_electrons_tried_in_either_method": [1], "starts": {"HSE06": 3, "r²SCAN": 18}, "largest_force_ev_per_angstrom": 0.015, "relaxed_positions_of_atoms_that_moved_over_0.15_angstrom": {"O1": [2.46, 6.89, 3.22], "O5": [7.01, 5.65, 5.97], "O13": [2.05, 9.07, 0.59], "O14": [6.94, 7.14, 8.13], "O19": [7.08, 10.6, 4.6], "O21": [4.14, 8.61, 1.99], "O29": [4.54, 7.7, 10.52], "O30": [3.72, 7.3, 5.51], "O42": [4.87, 5.94, 3.78], "O45": [6.2, 8.19, 5.48], "O52": [0.93, 7.86, 5.47], "O53": [0.25, 5.17, 3.5], "O57": [4.76, 1.23, 5.3], "O59": [3.68, 3.45, 4.72], "O64": [9.42, 7.1, 4.31], "O69": [3.64, 4.75, 6.86], "O70": [3.99, 7.09, 8.04], "Sn73": [5.54, 4.82, 2.27], "Sn78": [0.5, 7.3, 3.6], "Sn81": [3.06, 5.5, 4.78], "Sn86": [8.23, 7.24, 6.01], "Sn87": [2.91, 7.19, 1.1], "Sn104": [4.95, 8.0, 3.76], "Mg106": [5.37, 6.73, 6.69]}}, {"charge": "0", "unpaired_electrons": 0, "carriers": "some trapped elsewhere in the film", "formation_energy_in_r2scan_ev": -4.11, "bonds_of_the_added_Mg": "O at 1.98, O at 2.04, O at 2.09, O at 2.10, O at 2.27 Å", "trapped_pairs": [{"what": "a pair of electrons", "mainly_on": [{"atom": "Sn81", "share": 0.38, "from_the_added_atom_angstrom": 3.2, "bonds": "O at 2.17, O at 2.21, O at 2.25, O at 2.30 Å"}]}], "unpaired_electrons_tried_in_either_method": [0, 2], "starts": {"HSE06": 1, "r²SCAN": 32}, "largest_force_ev_per_angstrom": 0.045, "relaxed_positions_of_atoms_that_moved_over_0.15_angstrom": {"O1": [2.59, 7.25, 3.08], "O5": [7.02, 5.64, 5.97], "O14": [6.94, 7.13, 8.12], "O19": [7.08, 10.59, 4.6], "O21": [4.23, 8.74, 1.83], "O29": [4.53, 7.69, 10.47], "O30": [3.64, 7.3, 5.51], "O42": [4.79, 5.93, 3.84], "O45": [6.16, 8.17, 5.5], "O53": [0.23, 5.24, 3.44], "O59": [3.71, 3.33, 4.8], "O64": [9.38, 7.13, 4.31], "O69": [3.68, 4.66, 6.92], "O70": [3.99, 7.06, 8.03], "Sn78": [0.59, 7.32, 3.56], "Sn81": [2.86, 5.36, 4.95], "Sn86": [8.17, 7.28, 5.98], "Sn87": [2.91, 7.25, 1.03], "Sn104": [4.69, 7.96, 3.7], "Mg106": [5.31, 6.68, 6.61]}}]}